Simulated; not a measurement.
{"formula": "C14H18Cl2N2O2", "space_group": "P-1", "property": "electric field gradients and quadrupole couplings", "method": {"name": "r²SCAN+rVV10", "program": "dft", "known_error": "In our tests on 74 crystals, 83 quadrupole couplings of various elements lay typically 10% from the measured ones, and within 25% four times in five, though small ones can be far off."}, "notes": ["The gradients are for atoms at rest. Vzz is the tensor's principal value of largest size. A coupling is the size of eQVzz/h, for the isotope's tabulated quadrupole moment Q (Stone, IAEA, INDC(NDS)-0833, 2021). A site's number counts its element's sites in the structure's order.", "Our tests had no ²H, and no ¹⁴N in a molecule. Where water or a CH₃, NH₃ or NH₄ group turns, a measured coupling is an average, and can be far smaller.", "The remaining notes are on the crystal's structure and ground state.", "In a crystal of molecules, the gap in r²SCAN+rVV10 was typically 35 to 45% narrower than by G₀W₀ in our tests."], "caution": "Some of these results are doubtful; see the notes after them.", "structure": {"cell": {"a": 5.084, "b": 6.743, "c": 10.247, "alpha": 99.83, "beta": 92.8, "gamma": 91.17}, "sites": [["C", "2i", 0.0018, 0.3397, 0.0707], ["C", "2i", 0.1365, 0.9527, 0.2888], ["C", "2i", 0.1914, 0.5152, 0.9109], ["C", "2i", 0.1943, 0.3555, 0.9801], ["C", "2i", 0.2029, 0.0931, 0.1947], ["C", "2i", 0.2325, 0.6221, 0.3622], ["C", "2i", 0.3089, 0.7697, 0.2743], ["H", "2i", 0.0221, 0.585, 0.3538], ["H", "2i", 0.0717, 0.0934, 0.7247], ["H", "2i", 0.1658, 0.0396, 0.3893], ["H", "2i", 0.1888, 0.8499, 0.8249], ["H", "2i", 0.2906, 0.6896, 0.1718], ["H", "2i", 0.3414, 0.5296, 0.8413], ["H", "2i", 0.3438, 0.2434, 0.964], ["H", "2i", 0.3423, 0.4842, 0.3435], ["H", "2i", 0.5155, 0.8172, 0.2955], ["O", "2i", 0.432, 0.1271, 0.1688], ["N", "2i", 0.0073, 0.8169, 0.8546], ["Cl", "2i", 0.3073, 0.7254, 0.5355]], "relaxed_in": "r²SCAN+rVV10", "starting_structure": "a measured one from the Crystallography Open Database"}, "values": {"sites": {"C1": {"Vzz_1e21_V_per_m2": -2.8, "asymmetry": 0.02}, "C2": {"Vzz_1e21_V_per_m2": 0.67, "asymmetry": 0.91}, "C3": {"Vzz_1e21_V_per_m2": 2.49, "asymmetry": 0.19}, "C4": {"Vzz_1e21_V_per_m2": 2.65, "asymmetry": 0.22}, "C5": {"Vzz_1e21_V_per_m2": 3.62, "asymmetry": 0.59}, "C6": {"Vzz_1e21_V_per_m2": 4.98, "asymmetry": 0.15}, "C7": {"Vzz_1e21_V_per_m2": -0.82, "asymmetry": 0.85}, "H1": {"Vzz_1e21_V_per_m2": 2.74, "asymmetry": 0.05, "isotope": "2H", "quadrupole_coupling_size_MHz": 0.189, "highest_NQR_line_MHz": 0.144}, "H2": {"Vzz_1e21_V_per_m2": 2.74, "asymmetry": 0.07, "isotope": "2H", "quadrupole_coupling_size_MHz": 0.189, "highest_NQR_line_MHz": 0.145}, "H3": {"Vzz_1e21_V_per_m2": 2.69, "asymmetry": 0.02, "isotope": "2H", "quadrupole_coupling_size_MHz": 0.186, "highest_NQR_line_MHz": 0.14}, "H4": {"Vzz_1e21_V_per_m2": 3.16, "asymmetry": 0.2, "isotope": "2H", "quadrupole_coupling_size_MHz": 0.218, "highest_NQR_line_MHz": 0.175}, "H5": {"Vzz_1e21_V_per_m2": 2.69, "asymmetry": 0.03, "isotope": "2H", "quadrupole_coupling_size_MHz": 0.186, "highest_NQR_line_MHz": 0.141}, "H6": {"Vzz_1e21_V_per_m2": 2.86, "asymmetry": 0.08, "isotope": "2H", "quadrupole_coupling_size_MHz": 0.198, "highest_NQR_line_MHz": 0.152}, "H7": {"Vzz_1e21_V_per_m2": 2.86, "asymmetry": 0.06, "isotope": "2H", "quadrupole_coupling_size_MHz": 0.197, "highest_NQR_line_MHz": 0.151}, "H8": {"Vzz_1e21_V_per_m2": 2.72, "asymmetry": 0.04, "isotope": "2H", "quadrupole_coupling_size_MHz": 0.188, "highest_NQR_line_MHz": 0.143}, "H9": {"Vzz_1e21_V_per_m2": 2.77, "asymmetry": 0.02, "isotope": "2H", "quadrupole_coupling_size_MHz": 0.192, "highest_NQR_line_MHz": 0.145}, "O": {"Vzz_1e21_V_per_m2": -14.9, "asymmetry": 0.29, "isotope": "17O", "quadrupole_coupling_size_MHz": 9.24, "highest_NQR_line_MHz": 2.73}, "N": {"Vzz_1e21_V_per_m2": -7.0, "asymmetry": 0.36, "isotope": "14N", "quadrupole_coupling_size_MHz": 3.46, "highest_NQR_line_MHz": 2.91}, "Cl": {"Vzz_1e21_V_per_m2": 33.5, "asymmetry": 0.03, "Vzz_axis": "towards a neighbouring C", "isotope": "35Cl", "quadrupole_coupling_size_MHz": 66.1, "highest_NQR_line_MHz": 33.0}}}, "ground_state": {"method": "r²SCAN+rVV10", "program": "dft", "energy_above_hull_meV_per_atom": 190, "magnetic_order": "none"}, "notes_on_the_results": {"notes": ["By Löwdin's projections, Cl's p orbital along the axis of Vzz holds 1.31 electrons, and the two across it 1.96 each on average. These counts move charge from anions to cations, so they compare only between sites with like neighbours, and to about 0.03 electron. In our tests such counts followed large changes of a gradient, but not always those of about 10%.", "Where the asymmetry is near 1, Vzz's sign and axis say little.", "The remaining notes are on the crystal's structure and ground state.", "Its volume ends 6% smaller than in the measured structure from which it began. The calculation leaves out thermal and zero-point expansion."]}, "run_times": {"this_property": ["r²SCAN+rVV10 single point with electric field gradients (38 atoms, 120 k-points): 14 s on 16 vCPUs (AMD EPYC).", "r²SCAN+rVV10 single point (38 atoms, 120 k-points): 19 s on 16 vCPUs (AMD EPYC).", "Together these used 8.8 vCPU-minutes."]}}